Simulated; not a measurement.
{"formula": "ErZn11Al", "space_group": "C2/m", "property": "vacancy", "of": {"defect": "Zn vacancy", "site": ["Zn", "2d", 0, 0.5, 0.5], "charge": 0}, "method": {"name": "r²SCAN supercell, relaxed in a fixed cell", "program": "our DFT code", "known_error": "In 25 pure metals the vacancy's energy was 0.3 eV from the measured one on average and up to 1.1 eV off; no alloy or metallic compound was checked, and of magnetic compounds only two oxides, whose O vacancies were 0.3 and 0.9 eV too high."}, "notes": ["It is in a supercell of 52 atoms that repeats every 10.1 Å.", "Its cell was run without spin, so no moment was looked for.", "The 4f electrons of Er are held in the core, so their moments are left out, and their number can't change beside a vacancy.", "In the compound the chemical potential of Zn is at most its element's, and wherever it is lower, the vacancy costs less by as much.", "An element's sites are numbered in the order in which the structure lists them.", "The remaining notes are on the crystal's structure and ground state.", "Er is calculated as trivalent, with its 4f electrons held in the core, so their moment and levels are left out. Its PAW file is pslibrary's, regenerated with an added f projector that was set by agreement with VASP."], "values": {"formation_energy_with_its_atom_put_in_its_element_eV": 0.47, "the_same_with_no_atom_moved_eV": 0.72, "element_as": "hcp Zn (space group P6_3/mmc)", "change_of_net_moment_without_4f_moments_muB": null}, "structure": {"cell": {"a": 5.204, "b": 12.3, "c": 6.672, "beta": 112.66}, "sites": [["Er", "2a", 0, 0, 0], ["Zn", "2d", 0, 0.5, 0.5], ["Zn", "4e", 0.25, 0.25, 0], ["Zn", "8j", 0.1052, 0.3907, 0.2155], ["Zn", "8j", 0.1776, 0.1777, 0.3529], ["Al", "2c", 0, 0, 0.5]], "relaxed_in": "r²SCAN", "starting_structure": "a calculated one from the Alexandria database"}, "ground_state": {"method": "r²SCAN", "program": "our DFT code", "energy_above_hull_meV_per_atom": 7, "magnetic_order_without_4f_moments": "none"}, "notes_on_the_results": {"notes": ["Of the sites that DFT relaxed, the cheapest is Zn1. The energy with no atom moved is rough, since it adds the gain by relaxing as found on the relaxation's coarser k-points.", "Relaxing moves the nearest atoms: 8 Zn by 0.09 Å inwards; 2 Al by 0.13 Å inwards.", "The final run's finer k-points raised the vacancy's energy by 0.21 eV, which is included. A learned potential (PET-OMat) gave DFT its first guesses, and found no other low minimum by pushing the atoms around this vacancy. Also relaxed: Zn2, 0.04 eV higher (its largest move is Zn's 0.14 Å); Zn3, 0.24 eV higher (its largest move is Al's 0.18 Å); Zn4, 0.39 eV higher (its largest move is Zn's 0.10 Å). Part of that comparison is only on the relaxation's coarser k-points."]}, "run_times": {"this_property": ["The learned potential PET-OMat, relaxations of a supercell with a vacancy (51 atoms, 4 defect positions): 50 s on 16 vCPUs (AMD EPYC).", "Our DFT code, r²SCAN relaxation in a fixed cell, 5 runs (24 k-points, 4 steps): from 48 s to 63 s (both of those: 51 atoms) on 16 vCPUs (Intel Xeon), summing to 4.5 min.", "Our DFT code, r²SCAN single point, 7 runs: from 39 s (13 atoms, 768 k-points) to 3.9 min (51 atoms, 192 k-points) on 16 vCPUs (Intel Xeon), summing to 11 min.", "Our DFT code, r²SCAN single point (13 atoms, 96 k-points): 18 s on 4 vCPUs (Intel Xeon).", "Together these used 4.4 vCPU-hours.", "Its runs, timed or not, include those on the perfect crystal, but not any shared ones behind its element's energy."]}}